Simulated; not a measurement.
{"formula": "Ti3Ni2Pd3", "space_group": "Immm", "property": "plasma frequency and Fermi velocity", "method": {"name": "r²SCAN", "program": "The DFT code and BoltzTraP2 26.3.1", "known_error": "In our tests on 28 metals, its plasma frequencies missed the measured ones by 13% in the median and were mostly too high, most of all in the magnets Fe and FeSn, at 1.7 and 2.6 times the measured."}, "notes": ["BoltzTraP2 interpolated the bands from 2018 irreducible k-points. The sums over the Fermi surface are at 300 K, without spin–orbit coupling, averaged over magnetic domains. The plasma frequency is Drude's, unscreened. All electrons are taken to have one mean free path λ, which isn't calculated. Correlations that make electrons heavier are left out.", "These are the figures of the magnetic order that is given, and can change much with that order.", "The remaining notes are on the crystal's structure and ground state.", "r²SCAN can give a metal moments that are too large, or that the real one lacks, and can choose the wrong order."], "caution": "The crystal's structure or ground state is in some doubt; see the notes after the results.", "structure": {"cell": {"a": 3.689, "b": 3.871, "c": 15.767}, "sites": [["Ti", "2a", 0, 0, 0], ["Ti", "4j", 0.5, 0, 0.3569], ["Ni", "4i", 0, 0, 0.2509], ["Pd", "2c", 0.5, 0.5, 0], ["Pd", "4j", 0.5, 0, 0.1288]], "relaxed_in": "r²SCAN", "starting_structure": "a calculated one from the Alexandria database"}, "values": {"plasma_frequency_eV": 2.79, "rms_fermi_velocity_1e5_m_per_s": 2.39, "resistivity_times_mean_free_path_1e-16_ohm_m2": 17.4, "lowest_plasma_frequency_eV": 2.54, "highest_plasma_frequency_eV": 3.03, "resistivity_times_mean_free_path_along_best_axis_1e-16_ohm_m2": 13.9, "resistivity_times_mean_free_path_along_worst_axis_1e-16_ohm_m2": 21.9}, "ground_state": {"method": "r²SCAN", "program": "dft", "energy_above_hull_meV_per_atom": 61, "magnetic_order": "antiferromagnetic", "kind_of_order_is_decided_in_this_method": false}, "notes_on_the_results": {"notes": ["The plasma frequency is 3.03 eV along a, 2.79 along b and 2.54 along c, with a root mean square of 2.79. On their own k-mesh, these sums have 0.73 states per eV and atom at the Fermi level.", "The resistivity times λ is 13.9 × 10⁻¹⁶ Ω m² along a, 18.2 along b and 21.9 along c, with a harmonic mean of 17.4.", "The remaining notes are on the crystal's structure and ground state.", "The magnetic order is undecided, since the lowest states are too close to rank with confidence."]}, "run_times": {"this_property": ["r²SCAN single point with band energies, 14 runs (16 atoms, 400 k-points, spin-polarised): from 59 s (bands at 337 k-points) to 2.2 min (bands at 320 k-points) on 16 vCPUs, summing to 19 min.", "BoltzTraP2, band interpolation and Boltzmann transport, 4 runs (16 atoms, 20 bands): from 7 s (112 irreducible k-points) to 31 s (2,018 irreducible k-points) on 4 vCPUs (AMD EPYC), summing to 52 s.", "Together these used 5.1 vCPU-hours."]}}